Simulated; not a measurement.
{"material": "amorphous Ni₈₃N₁₇", "nominal_atomic_percent": {"N": 17.0, "Ni": 83.0}, "how_its_cells_were_made": "The learned potential PET-MAD-S 1.6 cooled 6 melts of about 100 atoms (starting temperature 1900 to 2200 K) at 43 to 140 K/ps, with its pressure corrected to DFT's, to 45% of their starting temperature, and then to 300 K in a few ps. VASP, in r²SCAN at one k-point, with collinear spin from a ferromagnetic start, then relaxed each glass's atoms and volume at 0 K. Springs keep nitrogen atoms from pairing while a cell is hot, so a real melt might lose that nitrogen as gas. So fast a quench leaves more disorder than a real glass has, and the composition may really crystallise or unmix.", "cell": "Number 3 of 6. One cell's values scatter about the glass's.", "atoms_in_the_cell": {"N": 18, "Ni": 85}, "structure": {"method": "A learned potential's quench, relaxed in r²SCAN by VASP.", "cubic_cell_side_angstrom": 10.202, "positions_angstrom": {"N": [[0.49, 1.67, 5.65], [7.36, 0.52, 5.22], [0.01, 3.49, 0.8], [5.5, 5.34, 8.74], [0.02, 7.59, 5.18], [5.09, 6.16, 5.46], [8.93, 5.73, 7.86], [1.35, 6.42, 2.29], [7.05, 2.36, 8.42], [7.69, 10.0, 2.19], [7.8, 3.81, 5.25], [0.94, 8.42, 8.18], [1.78, 4.81, 8.25], [3.77, 2.89, 4.82], [5.25, 1.87, 1.9], [1.88, 0.54, 1.25], [8.34, 9.19, 8.33], [5.02, 8.65, 8.89]], "Ni": [[8.39, 7.53, 4.85], [6.92, 9.53, 3.93], [5.13, 5.69, 0.28], [10.09, 6.96, 1.36], [7.56, 2.8, 10.14], [3.26, 0.96, 7.29], [6.97, 2.95, 6.69], [7.99, 5.18, 6.43], [5.35, 3.39, 0.96], [2.1, 2.99, 8.19], [4.41, 9.4, 3.06], [7.19, 6.78, 0.86], [2.21, 7.97, 2.89], [6.65, 9.42, 9.13], [3.56, 1.37, 1.71], [8.23, 1.0, 8.29], [6.3, 9.1, 1.4], [2.63, 5.59, 3.26], [8.95, 4.22, 3.88], [9.72, 6.32, 9.36], [8.35, 0.45, 0.55], [3.56, 5.02, 8.78], [1.9, 7.47, 5.36], [0.21, 8.97, 3.99], [8.19, 7.44, 7.6], [10.17, 8.72, 6.63], [0.36, 9.64, 1.26], [8.56, 8.4, 2.37], [9.22, 0.56, 5.44], [3.79, 2.32, 9.53], [0.47, 1.49, 7.48], [10.15, 6.13, 6.3], [10.07, 9.83, 8.83], [1.3, 2.28, 1.43], [8.84, 4.78, 0.75], [4.38, 2.92, 6.59], [6.19, 7.58, 5.74], [6.36, 7.3, 3.13], [0.7, 4.54, 2.23], [5.18, 2.84, 3.49], [9.93, 2.26, 9.66], [1.84, 0.23, 3.08], [4.99, 9.21, 7.18], [2.49, 8.97, 7.5], [4.22, 7.14, 4.15], [6.95, 1.48, 2.3], [3.64, 7.62, 9.42], [7.6, 2.17, 4.4], [4.07, 4.71, 4.89], [0.18, 6.46, 3.74], [6.53, 5.12, 4.5], [2.47, 6.33, 0.83], [1.65, 6.69, 8.07], [5.66, 1.26, 8.01], [4.06, 10.09, 9.33], [5.62, 0.75, 5.61], [9.44, 3.06, 5.96], [8.65, 8.33, 10.06], [5.55, 5.13, 6.9], [2.63, 3.17, 3.35], [1.22, 4.48, 9.98], [8.24, 6.08, 2.77], [9.06, 2.68, 1.96], [1.56, 0.14, 5.53], [4.45, 7.45, 1.68], [3.16, 4.06, 1.16], [0.43, 2.2, 3.88], [5.84, 7.11, 8.41], [1.85, 0.82, 9.58], [1.0, 4.46, 4.72], [2.93, 9.22, 1.02], [2.29, 5.02, 6.51], [5.71, 1.06, 0.3], [10.14, 4.26, 7.89], [3.59, 1.12, 4.44], [7.09, 4.09, 2.28], [2.11, 2.6, 5.79], [5.66, 3.54, 8.75], [4.95, 5.26, 2.56], [1.24, 8.12, 9.91], [9.21, 0.54, 2.94], [7.46, 9.53, 6.62], [7.44, 5.33, 9.02], [3.87, 6.97, 6.65], [3.64, 9.16, 5.28]]}}, "density": {"method": "The volume that VASP's r²SCAN gave after the learned potential's quench.", "known_error": "Against 31 measured amorphous metals it was 3% high on average, and its root-mean-square error in a change was 9%.", "g_per_cm3": 8.2}}